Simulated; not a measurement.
{"formula": "CuMg2GaS4", "space_group": "I-42m", "property": "point defect", "of": {"defect": "F on S's site"}, "method": {"name": "HSE06 supercell at one k-point, with the atoms held where r²SCAN left them after a search in PBEsol, and corrected for its size", "program": "VASP 6.6.1, with our DFT code for the band gap and the permittivities, and pydefect 0.10.1 for the correction", "known_error": "Twenty donors' levels were 0.13 eV from measured ones on average, but the eight deeper than 0.1 eV were 0.3 off and the worst 1.2."}, "notes": ["Charges from +1 to −3 were calculated, in a supercell of 48 atoms whose images lie 10.3 Å apart. There, at one mean-value k-point, away from Γ, VASP relaxed 20 defect structures with PBEsol, and then, with r²SCAN, the best at each charge that the defect held. A relaxation stops, often at its first step in the second functional, once it is predicted to gain under 4 meV more in the first or 8 meV in the second, and that gain is counted. One that runs out of steps may have up to 50 meV left. The size correction (after Kumagai and Oba) uses a static permittivity of 7.5 to 7.7 by axis.", "Only the nearest neighbours are listed, so longer bonds may be left out.", "The remaining notes are on the crystal's structure and ground state.", "r²SCAN puts Cu's and Ag's filled d levels too high, so such a compound's gap is typically 0.6 to 1.1 eV too narrow, and can close."], "caution": "Some of these results are doubtful; see the notes after them.", "structure": {"cell": {"a": 5.494, "c": 10.919}, "sites": [["Cu", "2a", 0, 0, 0], ["Mg", "4d", 0, 0.5, 0.25], ["Ga", "2b", 0, 0, 0.5], ["S", "8i", 0.2464, 0.2464, 0.384]], "relaxed_in": "r²SCAN", "starting_structure": "a calculated one, made by putting other elements into a structure from the Materials Project or the Crystallography Open Database and relaxing it with the learned potential PET-OMat"}, "values": {"host_band_gap_eV": 2.96, "stable_charges": [1, 0, -1], "transition_levels": [{"charges": "+1/0", "above_valence_band_eV": 1.96, "below_conduction_band_eV": 1.0}, {"charges": "0/-1", "above_valence_band_eV": 2.04, "below_conduction_band_eV": 0.92}]}, "ground_state": {"method": "r²SCAN", "program": "our DFT code", "energy_above_hull_meV_per_atom": 38, "magnetic_order": "none"}, "notes_on_the_results": {"notes": ["VASP then ran HSE06 on four of the defect's structures and on the perfect cell, with the atoms held. Those are the states that were stable in r²SCAN or might become so, and the hybrid hasn't tested any other charge. The valence-band top is the perfect cell's highest level, moved by r²SCAN's step from its k-point to the true top, and the gap of 3.0 eV is HSE06's by our DFT code.", "As the Fermi level rises through the gap, the defect's charge goes from +1 to 0, then −1. (+1/0) lies 1.96 eV above the valence-band top and 1.00 eV below the conduction-band bottom. (0/−1) lies 2.04 eV above the valence-band top and 0.92 eV below the conduction-band bottom.", "Counting from the valence-band top, the study from r²SCAN's energies, in the same gap, has (+1/0) at 1.83 eV; (0/−1) at 2.01 eV.", "At a charge of +1, it has 2 Mg at 1.91 Å, where S had 1 Ga at 2.30 Å, 1 Cu at 2.34 Å and 2 Mg at 2.43 Å (of which 1 Cu is now 3.53 Å away and 1 Ga is now 3.25 Å away), and lies 0.8 Å off the site. At a charge of 0, with one unpaired electron and 52% of the atoms' spin on one Ga, it has 2 Mg at 1.89 Å, where S had 1 Ga at 2.30 Å, 1 Cu at 2.34 Å and 2 Mg at 2.43 Å (of which 1 Cu is now 3.51 Å away and 1 Ga is now 2.94 Å away), and lies 0.9 Å off the site. At a charge of −1, it has 2 Mg at 1.87 to 1.91 Å, where S had 1 Ga at 2.30 Å, 1 Cu at 2.34 Å and 2 Mg at 2.43 Å (of which 1 Cu is now 3.00 Å away and 1 Ga is now 3.05 Å away), and lies 1.1 Å off the site.", "The charge 0 is stable by only 0.04 eV, which is within this method's error, so it may not be stable at all. HSE06 often makes so wide a gap too narrow, by a few tenths of an eV or, in the widest, by over 2 eV, so levels may lie further from one edge or both than is given, and one just inside the true gap may be missed."]}, "run_times": {"this_property": ["Our DFT code, r²SCAN single point (8 atoms, 75 k-points): 9 s on 4 vCPUs (Intel Xeon Platinum 8124M).", "Our DFT code, HSE06 single point with band energies (8 atoms, 75 k-points, bands at 2 k-points): 36 s on 16 vCPUs (AMD EPYC).", "Our DFT code, r²SCAN single point with band energies (8 atoms, 147 k-points, bands at 4 k-points): 6 s on 4 vCPUs (Intel Xeon 6975P-C).", "Our DFT code, r²SCAN DFPT Γ-point phonons, permittivity and Born charges with their ground state (8 atoms, 5×5×5 k-mesh, further k-points of its own for the field's response): 28 s on 16 vCPUs (AMD EPYC).", "pydefect, finite-size charge corrections, 23 runs: 2 to 3 s each on 4 vCPUs, summing to 60 s.", "Its runs, timed or not, include those on the perfect crystal, and the semilocal search for the defect's structures."]}}